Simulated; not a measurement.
{"formula": "Ti4SnC2", "space_group": "R-3m", "property": "electric field gradients and quadrupole couplings", "method": {"name": "r²SCAN", "program": "dft", "known_error": "In our tests on 74 crystals, none a known magnet or with a U, 83 quadrupole couplings lay typically 10% from the measured ones, but small ones can be far off, and in four salts with nearly degenerate d orbitals Fe's Mössbauer splittings were mostly 1.6 to 3 times too large."}, "notes": ["The gradients are for atoms at rest. Vzz is the tensor's principal value of largest size. A coupling is the size of eQVzz/h, for the isotope's tabulated quadrupole moment Q (Stone, IAEA, INDC(NDS)-0833, 2021). A site's number counts its element's sites in the structure's order.", "Spin–orbit coupling is left out, which can move the gradients at and beside Sn. In our tests it moved some heavy elements' by next to nothing, and Bi's in Bi₂Se₃ by over half.", "The gradients are those of the magnetic state, whose order, uneven filling of the orbitals or slight distortion can give a site a gradient or an asymmetry that the structure's symmetry forbids. Where it makes a site's atoms differ, the largest is given. An NQR line leaves out the hyperfine field of that order, which would split it."], "caution": "Some of these results are doubtful; see the notes after them.", "values": {"sites": {"Ti1": {"Vzz_1e21_V_per_m2": 0.5, "asymmetry": 0.0, "Vzz_axis": "along c", "isotope": "49Ti", "quadrupole_coupling_size_MHz": 2.99, "highest_NQR_line_MHz": 0.641}, "Ti2": {"Vzz_1e21_V_per_m2": 2.45, "asymmetry": 0.0, "Vzz_axis": "along c", "isotope": "49Ti", "quadrupole_coupling_size_MHz": 14.6, "highest_NQR_line_MHz": 3.13}, "Sn": {"Vzz_1e21_V_per_m2": -30.2, "asymmetry": 0.0}, "C": {"Vzz_1e21_V_per_m2": 0.18, "asymmetry": 0.0}}}, "structure": {"cell": {"a": 3.126, "c": 35.395}, "sites": [["Ti", "6c", 0, 0, 0.1308], ["Ti", "6c", 0, 0, 0.2662], ["Sn", "3a", 0, 0, 0], ["C", "6c", 0, 0, 0.4312]], "relaxed_in": "r²SCAN", "starting_structure": "a calculated one from the Alexandria database"}, "ground_state": {"method": "r²SCAN", "program": "dft", "energy_above_hull_meV_per_atom": 71, "magnetic_order": "ferromagnetic", "kind_of_order_is_decided_in_this_method": false}, "notes_on_the_results": {"notes": ["At Sn and C, a coarser mesh of k-points may change the gradient by up to a quarter, or by 0.04 × 10²¹ V/m² where it is small.", "The remaining notes are on the crystal's structure and ground state.", "The magnetic order is undecided, since the lowest states are too close to rank with confidence. DFT often gives a metal weak moments that the real one lacks, so this one's may not be real."]}, "run_times": {"this_property": ["r²SCAN single point with electric field gradients, 2 runs (7 atoms, spin-polarised): 25 s (2,000 k-points) and 67 s (5,292 k-points) on 16 vCPUs (AMD EPYC)."]}}